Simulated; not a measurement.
{"material": "amorphous Zn₄₂Sn₂₇Ge₁₈Al₁₃ oxide", "nominal_atomic_percent": {"Al": 5.17, "Ge": 7.16, "O": 60.24, "Sn": 10.74, "Zn": 16.7}, "how_its_cells_were_made": "The learned potential PET-MAD-S 1.6 cooled 6 melts of about 101 atoms (starting temperature 2900 to 3800 K) at 64 to 84 K/ps, with its pressure corrected to DFT's, to 45% of their starting temperature, and then to 300 K in a few ps. VASP, in r²SCAN+rVV10 without spin, then relaxed each glass's atoms and volume at 0 K. Springs kept the hot anions from pairing. So fast a quench leaves more disorder than a real glass has, and the composition may really crystallise or unmix.", "cell": "Number 3 of 6. One cell's values scatter about the glass's.", "atoms_in_the_cell": {"Al": 6, "Ge": 7, "O": 62, "Sn": 11, "Zn": 17}, "structure": {"method": "A learned potential's quench, last relaxed in r²SCAN+rVV10 by our DFT code.", "cubic_cell_side_angstrom": 10.732, "positions_angstrom": {"Al": [[7.33, 5.03, 7.82], [1.73, 3.13, 7.4], [7.19, 5.13, 4.78], [0.61, 6.26, 0.51], [2.8, 5.41, 8.96], [6.46, 10.59, 7.87]], "Ge": [[6.1, 2.72, 6.83], [0.16, 7.76, 5.08], [0.25, 1.36, 0.18], [5.19, 7.61, 8.66], [2.07, 3.71, 4.35], [6.36, 0.75, 0.1], [9.13, 7.81, 1.07]], "O": [[9.22, 8.44, 5.13], [3.67, 7.58, 5.31], [0.02, 3.7, 7.34], [4.96, 2.48, 5.51], [8.94, 6.03, 7.41], [5.77, 3.94, 8.11], [9.47, 3.27, 1.85], [5.05, 1.74, 10.19], [4.6, 5.62, 2.07], [7.33, 4.16, 6.23], [2.28, 2.28, 8.81], [5.31, 7.23, 10.36], [2.66, 5.33, 4.55], [1.08, 4.9, 1.64], [1.01, 8.33, 3.61], [1.68, 8.74, 8.65], [5.29, 9.32, 8.41], [10.01, 2.45, 9.96], [10.29, 6.1, 4.53], [0.27, 10.66, 9.82], [7.2, 6.89, 5.2], [10.64, 8.02, 10.69], [9.71, 8.84, 7.96], [9.98, 0.64, 1.49], [0.78, 6.85, 6.55], [6.07, 10.14, 1.14], [2.69, 0.13, 7.22], [0.92, 9.36, 5.78], [2.2, 7.3, 0.66], [7.19, 2.19, 3.91], [0.29, 3.58, 4.23], [8.11, 4.95, 3.32], [7.07, 10.16, 3.87], [4.75, 1.37, 2.29], [7.53, 1.85, 0.83], [1.14, 5.85, 9.45], [8.12, 8.43, 10.5], [10.49, 1.05, 6.99], [9.64, 5.35, 10.61], [6.72, 4.43, 0.35], [3.72, 6.76, 8.26], [2.13, 2.56, 5.73], [5.17, 1.11, 7.62], [7.54, 7.2, 1.92], [9.48, 0.64, 4.14], [2.96, 3.02, 3.01], [5.55, 4.86, 4.25], [9.15, 9.06, 2.41], [8.29, 3.82, 8.76], [6.62, 6.78, 7.93], [1.24, 0.82, 3.72], [5.45, 8.11, 3.21], [7.5, 1.56, 6.94], [3.31, 10.31, 10.39], [1.67, 10.05, 1.69], [10.19, 6.68, 1.92], [7.35, 0.21, 9.4], [7.33, 9.65, 6.68], [2.6, 4.64, 7.43], [3.66, 10.6, 4.15], [1.77, 1.92, 0.86], [3.54, 4.61, 10.36]], "Sn": [[8.18, 7.86, 6.86], [0.07, 10.08, 3.0], [10.13, 4.92, 2.89], [8.53, 3.67, 0.06], [0.78, 10.18, 7.57], [2.8, 0.95, 2.46], [8.52, 1.64, 2.62], [1.75, 9.1, 10.64], [4.39, 6.45, 3.85], [3.61, 0.82, 8.92], [7.52, 8.25, 3.7]], "Zn": [[6.59, 5.4, 1.99], [10.37, 5.16, 6.17], [9.05, 9.8, 9.57], [0.2, 1.63, 5.16], [7.81, 0.47, 5.3], [0.29, 7.39, 8.46], [10.22, 4.83, 8.85], [2.64, 9.13, 4.81], [5.27, 3.71, 10.02], [3.66, 1.04, 5.77], [2.71, 6.32, 6.4], [5.33, 10.27, 3.06], [6.37, 8.34, 0.69], [3.86, 6.46, 0.6], [9.23, 2.27, 7.87], [5.33, 2.78, 3.6], [2.5, 3.78, 1.1]]}}, "density": {"method": "The volume that VASP's r²SCAN+rVV10 gave after the learned potential's quench.", "known_error": "It was 4% from the measured density (root mean square) in 45 oxide glasses and dense films.", "g_per_cm3": 5.48}, "thermal_conductivity": {"method": "Calculated by the harmonic theory of Allen and Feldman, in r²SCAN+rVV10 without spin, by our plane-wave PAW DFT code. That relaxed the cell's atoms again at its volume, to 0.003 eV/Å, and found its force constants by perturbation theory, at 500 eV and Γ. They were interpolated to 4×4×4 wavevectors, with the long-ranged forces of the Born charges. A mode's diffusivity sums its couplings to the others by the heat flux, and we gave that sum's delta function a Gaussian's standard deviation of 1.1 meV, which is four spacings of the lower half of the modes. The modes have Bose–Einstein statistics, and the structure is frozen at every temperature. Anharmonicity, the long free paths of sound waves, any electrons' heat and a film's interfaces are left out.", "known_error": "It usually reads low, and it failed its check on films. For about 55 bulk oxide glasses at room temperature, it gave a median 0.8 of the measured value, and 0.65 to 1.1 for eight in ten. About a quarter of those were measured as diffusivities, which we multiplied by our own heat capacities. For 19 oxide and nitride films the median was 0.8 too, but that range was 0.5 to 1.6, and it predicted the changes between one laboratory's films no better than assuming none. In–Zn and In–Ga–Zn oxides read 0.45 to 0.75, and no oxide of Hf or Zr could be checked. Other temperatures are nearly unchecked, and the cold values can be much lower still, as Si₃N₄'s was at 100 K.", "at_300_k_w_per_m_k": 0.779, "along_x_y_and_z_at_300_k_w_per_m_k": [0.749, 0.802, 0.787], "by_temperature_w_per_m_k": {"100 K": 0.427, "150 K": 0.568, "200 K": 0.665, "250 K": 0.732, "300 K": 0.779, "400 K": 0.838, "500 K": 0.871, "600 K": 0.89}}, "dielectric_response": {"method": "Perturbation theory in r²SCAN+rVV10 by our DFT code, on a shifted 2×2×2 mesh, with the ions' part from the harmonic modes at Γ. One soft mode can dominate that part in a cell.", "known_error": "These weren't themselves checked against measurements. In 356 oxide cells both constants were a median 2% above those of a method in VASP, whose static constant erred by about 25% against measured oxides. That one was 1.6 to 1.8 times too high for five of nine films with much La or Zr, and only 0.4 to 0.6 of the four highest measured constants, those of Nb₂O₅, SrTa₂O₆, LaLuO₃ and a bismuth borate.", "electronic_dielectric_constant": 3.82, "static_dielectric_constant": 12.0, "mean_born_charges_e": {"Al": 2.86, "Ge": 3.53, "O": -1.98, "Sn": 3.95, "Zn": 2.19}}, "run_times": ["r²SCAN+rVV10 relaxation, perturbation theory with a field and Allen–Feldman sums in our DFT code (103 atoms): 606 s on 16 vCPUs (AMD EPYC)."]}